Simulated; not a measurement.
{"material": "amorphous SiO₂/largely crystalline HfO₂ with an oxide layer of Ge, at 10.9×10¹⁴ cations/cm²", "family": "thinner and thicker dipole layers between amorphous silica and largely crystalline hafnia", "design": {"dopant": "Ge", "codopant": null, "share": 50, "cations": 12}, "added_cations_1e14_per_cm2": {"Ge": 10.88}, "method": "Learned potentials made this structure. NEP89 quenched the two films, and PET-MAD relaxed them, and then, with every mass set to 25 u, melted the middle of the stack at 5000 K, held it at 3200 K for 4.5 ps, cooled it to 1400 K in 9 ps and then to 100 K, and relaxed it. r²SCAN at 500 eV (PAW, Γ point, dipole correction) then relaxed it for up to 12 steps, towards 0.12 eV/Å. Atoms tagged 0 stayed where the potentials put them, and those tagged 2 moved as one body. The undoped stacks' and crystalline oxides' values were calculated beforehand in the DFT code, with the same PAW files. A threshold shift is the vacuum step of a blank, which is the same stack with a layer of HfO₂, less this stack's. The blank's layer has as many cations as this one. What HSE06 adds to the blank is taken from a blank with eight. No cell was tested for whether bonds still join the silica to the hafnia.", "check_against_measurements": "At this dose the method failed its check. With La, Al and Y, mean shifts from the blank were 0.37 V off, where predicting no shift gives 0.29, though the three came out in the measured order. From the stack with no layer, which wasn't the check's zero, they were 0.20 V off. The measured values were interpolated or scaled from other doses, and the other elements and quantities are unchecked at this one. No measured shift was compared for Ge.", "limits": "There is no silicon channel, gate metal or fixed charge, and the layer was put at the interface by hand. The potentials have no explicit long-range electrostatics. PET-MAD's energies favour large dipoles more than r²SCAN's do, so it probably exaggerates differences between layers. The slab's free faces can set its gap. The melt's height is fixed by an assumed volume for each oxide, which the added thickness mostly repeats.", "note": "This is one small glass. Its step scatters from glass to glass by 0.6 to 1.2 V, depending on the layer, so only the mean of many is a prediction. A state's shares are as the DFT code divides it among the atoms, and another division would give other shares.", "zero_of_the_shifts": "The blank only adds HfO₂ to HfO₂, which should shift nothing, yet its vacuum step lies 0.41 ± 0.05 V from that of the stack with no layer, for an unknown cause. So the zero of these shifts is unsure by about that much, and those from the blank were mostly more negative than the measured ones. This layer's mean shift is negative from the blank and positive from the stack with no layer, so the calculation doesn't show which way it moves a threshold.", "threshold_shift_of_all_cells_V": {"mean": -0.323, "standard_error": 0.074, "cells": 127, "mean_from_the_stack_with_no_layer": 0.088}, "r2SCAN": {"vacuum_step_hafnia_less_silica_eV": -1.111, "slab_gap_eV": 3.405, "highest_filled_state_shares": {"O": 0.94, "Si": 0.0, "Hf": 0.06, "Ge": 0.0}, "lowest_empty_state_shares": {"O": 0.6, "Si": 0.02, "Hf": 0.05, "Ge": 0.33}, "threshold_shift_V": 0.054, "largest_force_left_eV_per_angstrom": 0.088, "dopants": {"Ge": {"effective_coordination_number": 4.03, "oxygen_bond_angstrom": 1.762, "share_of_its_oxygens_on_Si": 0.18, "share_of_its_oxygens_on_Hf": 0.39}}, "Si_O_Si_bridges": 45, "oxygens_on_one_Si": 6, "O_O_bonds": 0}, "structure_from_the_learned_potentials": {"cell_angstrom": [10.5, 10.5, 30.0], "elements": "O Si O O Si O O O Si O O O Si Si O O Si O O Si Si Si O O O O O O O Si Si O O Si O Si Si O Si O O O O O O O Si O O Si O Si O Si O Si O O O Si O O O Si O O Si Si O O O O O O Hf O O Hf O Hf O Hf O O Hf O O O O O O Hf O O Hf Hf O O Hf O Hf O O O O O O Hf Hf Hf O Hf O Hf Hf O Hf O O O O Hf O O O Hf Hf O O Hf O O O Hf O O Hf O O O Hf O O O O O O Ge O O O O O O Ge O O O Ge Ge O O O Ge O Ge O O O O O Ge O Ge Ge Ge O Ge Ge O", "tags": "111010011110011110000000011011011100110100001000111110100110100100001011222122221211212122112121111122112111112221121122112212211222121112221221111111111111111111111111111111111111", "positions_angstrom": [[0.272, 8.4, 12.267], [9.317, 8.997, 11.863], [5.912, 6.103, 8.992], [5.727, 4.44, 7.162], [3.849, 8.636, 11.198], [9.86, 3.636, 5.762], [4.069, 10.345, 7.501], [7.202, 7.825, 10.061], [1.13, 2.666, 13.144], [6.879, 3.798, 9.432], [4.231, 5.025, 13.679], [3.89, 1.062, 5.158], [5.192, 7.603, 5.946], [5.813, 2.083, 11.142], [0.957, 4.681, 9.822], [3.215, 5.766, 9.009], [1.613, 5.994, 9.085], [2.062, 2.992, 5.511], [9.553, 6.292, 5.92], [6.739, 4.906, 8.319], [4.602, 10.347, 5.955], [10.162, 10.208, 6.388], [0.714, 2.523, 7.698], [4.682, 3.587, 5.074], [3.867, 2.398, 7.417], [8.084, 8.024, 12.368], [2.154, 1.805, 12.18], [0.279, 1.008, 5.591], [9.033, 2.384, 9.127], [8.357, 8.541, 9.195], [3.622, 2.554, 5.797], [1.173, 7.244, 10.031], [5.061, 3.538, 11.336], [6.672, 7.636, 11.595], [6.201, 0.14, 6.123], [4.479, 6.776, 8.79], [1.281, 7.305, 11.653], [0.636, 1.128, 10.111], [4.22, 1.172, 8.443], [2.973, 1.375, 9.457], [7.399, 4.626, 5.186], [4.439, 8.884, 5.248], [8.222, 4.952, 7.633], [5.248, 6.187, 5.152], [5.414, 1.36, 9.658], [1.017, 6.368, 7.627], [5.783, 4.693, 5.569], [9.318, 7.638, 8.256], [0.604, 5.845, 12.137], [0.048, 4.602, 11.175], [2.944, 10.014, 11.16], [2.147, 0.93, 10.757], [9.091, 10.432, 12.559], [8.778, 4.847, 6.086], [5.609, 1.363, 12.645], [7.301, 9.563, 6.626], [8.658, 9.953, 5.847], [0.092, 3.249, 12.043], [2.848, 7.571, 11.922], [10.303, 7.266, 7.012], [7.458, 2.234, 11.212], [10.142, 0.188, 7.942], [4.367, 7.405, 7.316], [8.177, 3.239, 10.183], [7.586, 9.566, 8.228], [0.325, 8.695, 6.358], [10.347, 1.604, 8.709], [0.586, 2.57, 6.083], [8.987, 4.558, 10.719], [6.732, 8.081, 6.223], [9.303, 9.259, 10.277], [4.201, 8.069, 9.721], [8.721, 9.355, 22.912], [5.222, 6.632, 23.111], [1.722, 8.107, 24.497], [2.766, 9.741, 16.738], [3.463, 1.711, 24.92], [10.468, 0.27, 23.39], [5.215, 4.103, 22.914], [10.468, 5.519, 23.398], [8.956, 10.313, 19.273], [5.224, 8.106, 24.501], [3.631, 2.687, 20.94], [5.458, 2.103, 15.57], [6.969, 0.268, 23.398], [4.81, 2.392, 18.428], [6.967, 1.708, 24.926], [7.011, 5.227, 21.327], [10.472, 9.402, 24.864], [1.719, 6.632, 23.109], [5.279, 5.184, 19.383], [8.651, 3.681, 20.827], [1.718, 1.383, 23.105], [6.918, 7.893, 21.158], [8.716, 2.855, 24.502], [1.653, 8.875, 20.86], [3.503, 7.944, 20.967], [10.367, 7.929, 21.046], [5.256, 9.17, 20.793], [2.305, 6.869, 14.282], [1.716, 2.854, 24.498], [6.975, 9.402, 24.874], [1.709, 2.147, 19.387], [8.416, 5.022, 19.213], [3.471, 6.962, 24.92], [1.648, 7.285, 19.393], [4.38, 9.981, 18.947], [5.33, 3.813, 20.838], [10.384, 1.104, 19.633], [3.598, 6.477, 19.509], [10.468, 1.707, 24.922], [3.469, 5.519, 23.396], [8.72, 6.633, 23.11], [3.902, 6.033, 15.364], [1.766, 3.723, 20.825], [8.718, 1.385, 23.108], [10.287, 6.499, 19.524], [0.205, 0.619, 17.089], [3.474, 9.404, 24.872], [10.473, 6.96, 24.925], [2.321, 4.718, 18.99], [8.598, 9.143, 20.789], [5.227, 9.353, 22.916], [5.219, 1.381, 23.112], [0.05, 5.184, 21.039], [8.722, 8.106, 24.498], [6.968, 5.518, 23.399], [3.354, 5.237, 21.24], [10.429, 2.639, 21.11], [3.468, 0.269, 23.395], [6.959, 4.15, 24.875], [1.725, 9.354, 22.911], [3.476, 0.042, 21.206], [5.216, 2.856, 24.5], [6.876, 10.383, 21.239], [0.211, 8.168, 17.159], [3.49, 1.268, 19.496], [8.71, 4.105, 22.917], [6.973, 6.958, 24.926], [1.716, 4.103, 22.915], [6.916, 6.497, 19.726], [10.461, 4.15, 24.871], [3.464, 4.154, 24.872], [3.676, 7.236, 17.405], [6.913, 9.494, 14.318], [8.608, 7.573, 19.273], [1.441, 4.02, 14.04], [6.516, 8.371, 15.576], [9.508, 3.113, 16.233], [5.356, 8.608, 11.882], [5.458, 7.164, 15.006], [1.446, 10.042, 19.126], [9.131, 2.616, 18.972], [10.395, 4.942, 17.904], [5.527, 4.678, 12.619], [9.654, 9.464, 15.018], [4.456, 4.545, 16.589], [6.942, 2.717, 20.779], [9.589, 7.891, 15.791], [5.477, 3.201, 16.973], [7.108, 3.861, 17.221], [0.594, 1.638, 14.325], [5.354, 7.715, 19.232], [8.403, 10.375, 14.146], [1.762, 2.794, 16.766], [8.793, 3.82, 17.735], [0.062, 10.454, 21.306], [1.912, 5.485, 16.203], [10.012, 6.399, 14.934], [6.733, 3.823, 13.593], [7.945, 7.628, 16.324], [0.355, 2.037, 16.015], [6.266, 6.106, 11.909], [6.387, 2.165, 14.069], [1.162, 9.641, 17.398], [1.539, 4.372, 17.464], [7.966, 1.502, 14.526], [4.198, 8.916, 17.52], [1.095, 5.695, 14.556], [5.658, 9.368, 16.716]]}, "structure_after_r2SCAN": {"cell_angstrom": [10.5, 10.5, 30.0], "elements": "O Si O O Si O O O Si O O O Si Si O O Si O O Si Si Si O O O O O O O Si Si O O Si O Si Si O Si O O O O O O O Si O O Si O Si O Si O Si O O O Si O O O Si O O Si Si O O O O O O Hf O O Hf O Hf O Hf O O Hf O O O O O O Hf O O Hf Hf O O Hf O Hf O O O O O O Hf Hf Hf O Hf O Hf Hf O Hf O O O O Hf O O O Hf Hf O O Hf O O O Hf O O Hf O O O Hf O O O O O O Ge O O O O O O Ge O O O Ge Ge O O O Ge O Ge O O O O O Ge O Ge Ge Ge O Ge Ge O", "tags": "111010011110011110000000011011011100110100001000111110100110100100001011222122221211212122112121111122112111112221121122112212211222121112221221111111111111111111111111111111111111", "positions_angstrom": [[0.276, 8.345, 12.273], [9.314, 8.916, 11.852], [5.911, 6.099, 8.991], [5.727, 4.44, 7.162], [3.856, 8.6, 11.204], [9.86, 3.636, 5.762], [4.069, 10.345, 7.501], [7.201, 7.797, 10.054], [1.056, 2.538, 13.061], [6.876, 3.779, 9.411], [4.107, 4.885, 13.555], [3.89, 1.062, 5.158], [5.192, 7.603, 5.946], [5.804, 2.036, 11.077], [0.938, 4.658, 9.781], [3.219, 5.754, 8.999], [1.615, 5.978, 9.078], [2.062, 2.992, 5.511], [9.553, 6.292, 5.92], [6.739, 4.906, 8.319], [4.602, 10.347, 5.955], [10.162, 10.208, 6.388], [0.714, 2.523, 7.698], [4.682, 3.587, 5.074], [3.867, 2.398, 7.417], [8.108, 7.901, 12.342], [2.15, 1.736, 12.146], [0.279, 1.008, 5.591], [9.04, 2.388, 9.131], [8.35, 8.529, 9.19], [3.622, 2.554, 5.797], [1.187, 7.205, 10.057], [5.048, 3.482, 11.262], [6.675, 7.556, 11.583], [6.201, 0.14, 6.123], [4.479, 6.776, 8.79], [1.298, 7.246, 11.68], [0.644, 1.085, 10.086], [4.22, 1.172, 8.443], [2.994, 1.37, 9.472], [7.399, 4.626, 5.186], [4.439, 8.884, 5.248], [8.222, 4.952, 7.633], [5.248, 6.187, 5.152], [5.442, 1.322, 9.597], [1.017, 6.368, 7.627], [5.783, 4.693, 5.569], [9.318, 7.638, 8.256], [0.609, 5.768, 12.122], [0.037, 4.552, 11.132], [2.938, 9.964, 11.136], [2.147, 0.876, 10.732], [8.98, 10.339, 12.523], [8.778, 4.847, 6.086], [5.541, 1.254, 12.525], [7.301, 9.563, 6.626], [8.658, 9.953, 5.847], [0.065, 3.16, 11.937], [2.863, 7.537, 11.937], [10.303, 7.266, 7.012], [7.445, 2.21, 11.193], [10.142, 0.188, 7.942], [4.367, 7.405, 7.316], [8.165, 3.229, 10.18], [7.586, 9.566, 8.228], [0.325, 8.695, 6.358], [10.347, 1.604, 8.709], [0.586, 2.57, 6.083], [8.964, 4.555, 10.719], [6.732, 8.081, 6.223], [9.321, 9.204, 10.274], [4.195, 8.056, 9.72], [8.519, 8.923, 22.734], [5.02, 6.2, 22.933], [1.52, 7.674, 24.319], [2.712, 9.537, 16.582], [3.261, 1.278, 24.742], [10.266, -0.162, 23.212], [5.013, 3.671, 22.736], [10.266, 5.087, 23.22], [8.793, 9.919, 19.07], [5.022, 7.673, 24.323], [3.424, 2.286, 20.787], [5.224, 1.886, 15.434], [6.767, -0.164, 23.22], [4.613, 2.096, 18.321], [6.765, 1.276, 24.748], [6.811, 4.812, 21.144], [10.27, 8.969, 24.686], [1.517, 6.2, 22.931], [5.083, 4.817, 19.213], [8.434, 3.271, 20.652], [1.516, 0.95, 22.927], [6.738, 7.487, 20.998], [8.514, 2.423, 24.324], [1.474, 8.501, 20.68], [3.32, 7.555, 20.801], [10.184, 7.542, 20.885], [5.084, 8.776, 20.634], [2.194, 6.71, 14.215], [1.514, 2.422, 24.32], [6.773, 8.97, 24.696], [1.509, 1.798, 19.202], [8.225, 4.637, 19.05], [3.269, 6.53, 24.742], [1.456, 6.917, 19.224], [4.247, 9.65, 18.828], [5.123, 3.416, 20.644], [10.194, 0.732, 19.445], [3.409, 6.114, 19.351], [10.266, 1.275, 24.744], [3.267, 5.087, 23.218], [8.518, 6.2, 22.932], [3.764, 5.815, 15.286], [1.561, 3.332, 20.654], [8.516, 0.953, 22.93], [10.107, 6.118, 19.395], [0.11, 0.345, 16.924], [3.272, 8.972, 24.694], [10.271, 6.527, 24.747], [2.139, 4.366, 18.84], [8.423, 8.756, 20.592], [5.025, 8.92, 22.738], [5.017, 0.949, 22.934], [-0.144, 4.782, 20.884], [8.52, 7.674, 24.32], [6.766, 5.085, 23.221], [3.163, 4.84, 21.065], [10.216, 2.235, 20.937], [3.266, -0.164, 23.217], [6.757, 3.718, 24.697], [1.523, 8.921, 22.733], [3.24, -0.359, 21.038], [5.014, 2.424, 24.322], [6.694, 9.978, 21.061], [0.151, 7.922, 16.937], [3.272, 0.899, 19.339], [8.508, 3.672, 22.739], [6.771, 6.526, 24.748], [1.514, 3.671, 22.737], [6.729, 6.115, 19.561], [10.259, 3.718, 24.693], [3.262, 3.721, 24.694], [3.502, 6.993, 17.25], [6.762, 9.271, 14.221], [8.428, 7.184, 19.108], [1.359, 3.859, 13.978], [6.418, 8.124, 15.476], [9.358, 2.809, 16.083], [5.365, 8.534, 11.873], [5.352, 6.909, 14.946], [1.329, 9.713, 18.942], [8.933, 2.236, 18.784], [10.216, 4.591, 17.758], [5.476, 4.592, 12.578], [9.495, 9.286, 14.914], [4.25, 4.292, 16.499], [6.73, 2.312, 20.594], [9.475, 7.684, 15.626], [5.263, 2.935, 16.874], [6.923, 3.539, 17.046], [0.469, 1.457, 14.157], [5.177, 7.346, 19.069], [8.224, 10.2, 14.076], [1.637, 2.532, 16.585], [8.608, 3.474, 17.575], [-0.126, 10.057, 21.11], [1.736, 5.296, 16.115], [9.883, 6.215, 14.736], [6.615, 3.693, 13.598], [7.853, 7.368, 16.174], [0.227, 1.773, 15.859], [6.255, 6.029, 11.915], [6.234, 2.021, 14.002], [1.094, 9.381, 17.196], [1.373, 4.093, 17.296], [7.777, 1.312, 14.491], [4.095, 8.641, 17.378], [0.979, 5.53, 14.444], [5.603, 9.09, 16.667]]}, "run_times": ["melt and quench of 2 cells with the learned potential PET-MAD, 64 runs (180 atoms): 3,212 to 9,440 s each on 4 vCPUs (AMD EPYC, Intel Xeon).", "r²SCAN relaxation, 128 runs (180 atoms): 86 to 940 s each on 16 vCPUs (AMD EPYC, Intel Xeon).", "HSE06 single point, 4 runs (180 atoms): 495 to 1,134 s each on 16 vCPUs (AMD EPYC)."]}